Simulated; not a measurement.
{"formula": "Rb3Y3NpSe8", "space_group": "R-3m", "property": "band gap", "method": {"name": "HSE06, without phonons or spin–orbit coupling", "program": "dft", "known_error": "We have no test on such magnets, and in our tests on four magnetic dioxides of actinides HSE06 missed the measured gap by 0.3 eV on average."}, "notes": ["Whether the gap is direct is judged in the zone of the magnetic cell, which is twice as large as the crystal's primitive cell and folds its bands.", "Spin–orbit coupling, which is left out, splits a partly filled f shell, and may change this gap markedly.", "The remaining notes are on the crystal's structure and ground state.", "A partly filled 5f shell has several states in r²SCAN, and a calculation can end in one that is up to 0.1 eV per atom above the lowest, with another gap and another ranking of the magnetic orders.", "The ground state's moments on neptunium are the spins alone, without the orbital moments that spin–orbit coupling brings. The real moments on neptunium, and their order, may be quite different, or they may vanish.", "r²SCAN puts the filled 5f levels of neptunium too high and the empty ones too low, so the real gap may be much wider than r²SCAN's.", "r²SCAN+rVV10 can choose the wrong magnetic order, or give one to a crystal that really has none."], "caution": "The crystal's structure or ground state is in some doubt; see the notes after the results.", "values": {"band_gap_eV": 2.35, "gap_type": "indirect", "least_direct_gap_eV": 2.49, "band_gap_with_spin_orbit_eV": null}, "structure": {"cell": {"a": 8.327, "c": 24.018}, "sites": [["Rb", "9d", 0.5, 0, 0.5], ["Y", "9e", 0.5, 0, 0], ["Np", "3a", 0, 0, 0], ["Se", "6c", 0, 0, 0.2679], ["Se", "18h", 0.1651, 0.8349, 0.0648]], "relaxed_in": "r²SCAN+rVV10", "starting_structure": "a calculated one from the Alexandria database"}, "ground_state": {"method": "r²SCAN+rVV10", "program": "dft", "energy_above_hull_meV_per_atom": 9, "band_gap_eV": 1.46, "band_gap_with_spin_orbit_eV": 1.26, "magnetic_order": "antiferromagnetic"}, "notes_on_the_results": {"notes": ["HSE06 with spin–orbit coupling isn't set up here for magnets. The change that the coupling makes in r²SCAN+rVV10 would leave a gap of 2.15 eV, but what it does to this partly filled shell there needn't hold in HSE06.", "The remaining notes are on the crystal's structure and ground state.", "The ground state's band edges weren't searched for again with spin–orbit coupling, so its gap with that may be too wide."]}, "run_times": {"this_property": ["HSE06 single point with band energies, 2 runs (30 atoms, 8 k-points, bands at 4 k-points, spin-polarised): 24 to 42 min each on 32 vCPUs (Intel Xeon).", "PBEsol+U single point, 2 runs (30 atoms, 4 k-points, spin-polarised): 67 s to 3.8 min each on 4 vCPUs (Intel Xeon).", "PBEsol+U search for the lowest filling of the orbitals (30 atoms, 4 k-points, spin-polarised, light settings): 2.3 min on 16 vCPUs (Intel Xeon).", "Together these used 36 vCPU-hours."]}}